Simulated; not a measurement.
{"formula": "Ba3AlO4F", "space_group": "Pnma", "property": "surface energy and band edges", "of": {"face": "(1 0 0)", "termination": "O, with Ba at 0.26 Å beneath it as cut"}, "method": {"name": "r²SCAN on a slab, with HSE06 for the band edges that are marked so", "program": "dft", "known_error": "In our tests on ten faces, ionisation energies were on average 0.4 eV off in HSE06 and 0.8 in r²SCAN, and up to 1.1 and 1.7 too low (MgO), and seven faces' affinities 0.3 and 0.4 eV off on average, and up to 0.9 and 1.2; the surface energy is untested."}, "notes": ["The band edges are the crystal's own, and leave out the face's states in the gap.", "The cut breaks 23.7 Ba–O (2.74 to 2.93 Å) and 3.4 Ba–F (2.79 Å) bonds per nm², for the two new faces together.", "The slab is bare and stoichiometric. A learned potential (PET-OMat) chose its cut and starting positions, from which r²SCAN relaxed it, with its middle held. A reconstruction may have been missed.", "The remaining notes are on the crystal's structure and ground state.", "The gap in r²SCAN is typically 20 to 30% too narrow, by our tests."], "caution": "Some of these results are doubtful; see the notes after them.", "values": {"surface_energy_J_per_m2": 1.02, "ionisation_energy_eV": 4.75, "electron_affinity_eV": -0.02, "ionisation_energy_hse06_eV": 5.44, "electron_affinity_hse06_eV": -0.31, "gap_at_face_eV": 2.89, "filled_surface_states_above_valence_top_eV": 0.45, "empty_surface_states_below_conduction_bottom_eV": 1.44, "tensile_surface_stress_averaged_over_directions_N_per_m": 0.8, "outer_atoms_move_out_from_slab_middle_A": {"O": -0.28}}, "structure": {"cell": {"a": 10.441, "b": 8.136, "c": 7.259}, "sites": [["Ba", "4c", 0.035, 0.25, 0.0993], ["Ba", "8d", 0.1673, 0.0249, 0.6001], ["Al", "4c", 0.3976, 0.25, 0.8104], ["O", "4c", 0.2324, 0.25, 0.8704], ["O", "4c", 0.4898, 0.25, 0.0153], ["O", "8d", 0.0717, 0.5655, 0.1936], ["F", "4c", 0.2716, 0.25, 0.3372]], "relaxed_in": "r²SCAN", "starting_structure": "a guess, made by putting other elements into another crystal's structure, and relaxing or resizing it with learned potentials", "slab": {"atoms": 72, "thickness_A": 20.9, "surface_cell": {"a": 7.26, "b": 8.14, "gamma": 90.0}}}, "ground_state": {"method": "r²SCAN", "program": "dft", "energy_above_hull_meV_per_atom": 0, "magnetic_order": "none"}, "notes_on_the_results": {"notes": ["The lowest of the face's empty states lies only 1.42 eV under the vacuum level, and so may reach well outside the face.", "The surface stress isn't converged with thickness: a thinner slab gives 0.5 N/m.", "Another cut of this face gives 1.03 J/m²."]}, "run_times": {"this_property": ["The learned potential PET-OMat, first guess at the structure, which DFT may not use (36 atoms): 7 s on 4 vCPUs (AMD EPYC).", "The learned potential PET-OMat, screening and relaxations of candidate slabs, 3 runs (at most 128 atoms): from 96 s (1 face) to 9.1 min (12 faces) on 16 vCPUs (AMD EPYC), summing to 13 min.", "r²SCAN relaxation in a fixed cell, 8 runs (cell with vacuum): from 18 s (36 atoms, 6 k-points, 6 steps) to 59 s (108 atoms, 4 k-points, 6 steps) on 16 vCPUs (AMD EPYC), summing to 5.0 min.", "r²SCAN single point, 9 runs (cell with vacuum): from 13 s (36 atoms, 9 k-points) to 39 s (108 atoms, 4 k-points) on 16 vCPUs (AMD EPYC), summing to 3.7 min.", "r²SCAN single point, 6 runs (36 atoms): from 24 s (18 k-points) to 53 s (9 k-points, cell with vacuum) on 4 vCPUs (AMD EPYC), summing to 3.2 min.", "r²SCAN single point with band energies, 4 runs (cell with vacuum): from 47 s (72 atoms, 9 k-points, bands at 16 k-points) to 1.7 min (108 atoms, 4 k-points, bands at 12 k-points) on 16 vCPUs (AMD EPYC), summing to 5.0 min.", "r²SCAN single point with band energies, 2 runs (36 atoms, bands at 1 k-point): 19 s (12 k-points) and 23 s (18 k-points) on 4 vCPUs (AMD EPYC).", "HSE06 single point with band energies (36 atoms, 12 k-points, bands at 3 k-points): 33 s on 16 vCPUs (AMD EPYC).", "HSE06 single point, 4 runs (4 k-points, cell with vacuum): from 33 s (36 atoms) to 2.3 min (72 atoms) on 16 vCPUs (AMD EPYC), summing to 4.7 min.", "Together these used 8.7 vCPU-hours.", "These runs were for 4 cuts of its faces together."]}}